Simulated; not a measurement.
{"formula": "PdSnS3", "space_group": "C2/m", "property": "Mössbauer parameters", "of": {"nucleus": "119Sn"}, "method": {"name": "r²SCAN+rVV10", "program": "dft", "known_error": "In our tests its isomer shifts missed 27 measured ones by 0.12 mm/s on average, and its splittings were typically a quarter off, and too large for tin(II)."}, "notes": ["The parameters are for atoms at rest. Velocities are for the γ ray of 23.87 keV. The splitting has the sign of eQVzz, for the excited level's tabulated quadrupole moment Q of −132 mb (Stone, IAEA, INDC(NDS)-0833, 2021).", "The isomer shift is against CaSnO₃ or SnO₂, from the density at the nucleus by a straight line that is fitted to the measured shifts of 27 sites. How well it ranks similar crystals hasn't been tested.", "Spin–orbit coupling is left out, which can move the gradients at and beside Sn. In our tests it moved some heavy elements' by next to nothing, and Bi's in Bi₂Se₃ by over half.", "Where the asymmetry is near 1, the signs and Vzz's axis say little.", "The remaining notes are on the crystal's structure and ground state.", "The gap in r²SCAN+rVV10 is typically 20 to 30% too narrow, by our tests."], "structure": {"cell": {"a": 14.735, "b": 3.595, "c": 9.247, "beta": 107.76}, "sites": [["Pd", "4i", 0.1193, 0, 0.4732], ["Sn", "4i", 0.4127, 0, 0.1864], ["S", "4i", 0.1324, 0, 0.9915], ["S", "4i", 0.3184, 0, 0.3606], ["S", "4i", 0.4154, 0, 0.6992]], "relaxed_in": "r²SCAN+rVV10", "starting_structure": "a guess, made by putting other elements into another crystal's structure, and relaxing or resizing it with learned potentials"}, "values": {"sites": {"Sn": {"isomer_shift_mm_per_s": 1.44, "quadrupole_splitting_mm_per_s": 0.1, "Vzz_1e21_V_per_m2": -1.08, "asymmetry": 0.95, "Vzz_axis": "towards a neighbouring S"}}}, "ground_state": {"method": "r²SCAN+rVV10", "program": "dft", "energy_above_hull_meV_per_atom": 88, "magnetic_order": "none"}, "notes_on_the_results": {"notes": ["By Löwdin's projections, Sn's valence shell holds 1.19 s and 1.99 p electrons, of which the p orbital along the axis of Vzz holds 0.67 electrons, and the two across it 0.66 each on average. These counts move charge from anions to cations, so they compare only between sites with like neighbours, and to about 0.03 electron. In our tests an imbalance of under 0.2 electron followed the gradient poorly. In a few test crystals an s electron was worth about +3.6 mm/s of shift, and a p electron −0.4."]}, "run_times": {"this_property": ["r²SCAN+rVV10 single point with electric field gradients (10 atoms, 180 k-points): 7 s on 16 vCPUs (AMD EPYC).", "r²SCAN+rVV10 single point (10 atoms, 180 k-points): 11 s on 16 vCPUs (AMD EPYC).", "Together these used 4.8 vCPU-minutes."]}}